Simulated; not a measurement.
{"property": "core-level binding energies and their shifts (XPS)", "surface": "bare CoSi₂(111), ending in a Si–Co–Si trilayer", "species": "HfCp(NMe2)3 ((cyclopentadienyl)tris(dimethylamido)hafnium), adsorbed whole. 3 of its N are each bonded to 1 Si of the surface; its Hf is bonded to 3 Co and 1 Si of the surface. Within the adsorbate 3 Hf–C bonds opened.", "structure_from": "r²SCAN+rVV10 in our DFT code relaxed it, after a search with a learned potential. It's the lowest structure found in which the adsorbate stays whole, and its reactions, which may lead lower, weren't searched for. In that functional it lies at -2.66 eV from the clean slab and the free adsorbate.", "series": ["Core levels after adsorption of compounds of Hf on bare CoSi₂(111), ending in a Si–Co–Si trilayer, changing the ligands", "Core levels after adsorption of HfCp(NMe2)3 on bare silicides and aluminides, changing the compound"], "slab": "The slab was cut from the bulk crystal, with 3 Si–Co–Si trilayers. The lowest is held at the bulk's places. Here its cell has 54 Si, 27 Co, Hf, 11 C, 23 H and 3 N in all, on 1.10 nm², which makes 0.91 of the added species per nm².", "definition": "A binding energy is the energy that takes one electron out of that atom's core shell, with the other electrons relaxed and the nuclei held, as in the main line of an X-ray photoelectron spectrum (XPS). It counts from the Fermi level. For a shift from a gas, the clean face's work function is added. A shift is this line less the other, so that a positive one is a higher binding energy. Its initial-state part is the change in the depth of the shell's Kohn–Sham level without a hole, and its final-state part is the rest, which is negative where the hole is better screened. Satellites, multiplets and vibrations are left out.", "method": "Plane-wave PAW DFT in VASP 6.6.1, in r²SCAN, RPBE and PBEsol, all on that one structure, with a cutoff of 450 eV, real-space projectors, Gaussian smearing of 0.15 eV, a shifted 3×3 mesh, and the Coulomb kernel cut off across the vacuum. The PAW files are Si_GW, Co, Hf_sv_GW, C, H and N_GW. Each energy is the difference of two self-consistent total energies, with and without the hole (ΔSCF). The hole is spherical and has no spin, and the rest of the core is frozen. The runs have no spin. The electron goes to the Fermi level. Our own classical correction, for a charge and its mirror image with the calculated dipole, takes out the repulsion of the hole's periodic images. Charges are Bader's, from critic2, and count the hole's own. They're only a rough guide to a shift, since a hole makes its atom's basin swell, and the border between two atoms of one element moves easily. So a species' gain of Bader electrons overstates what the hole draws from the slab, most of all where its atom is bonded to the surface. A bond here is a distance within about 0.4 Å of the sum of two covalent radii.", "scale": "The calculation gives only differences, so each functional is made to match one measured line of each element, which no shift depends on: Hf 4f7/2 at 14.2 eV from the Fermi level in hafnium (as given by the X-Ray Data Booklet); N 1s at 405.52 eV in NH3 gas (as given by Jana and Herbert, 2023); C 1s at 290.84 eV in CH4 gas (as given by Wang and Chong, 2025); Si 2p3/2 at 107.1 eV in SiH4 gas (our estimate from the 107.3 eV that Ozaki et al., 2016 give for Si 2p, which we take for the doublet's centre); Co 2p3/2 at 778.06 eV from the Fermi level in CoTe₂ (as given by Shelke et al., 2025).", "known_errors": "Our lab check was on faces of metals, clean and with atoms or small molecules. r²SCAN missed 19 measured shifts of the substrate's own top atoms by 0.07 eV on average, or 20% of their mean size (RPBE by 0.06 eV and PBEsol by 0.06 eV), and by 0.1 at most, and had the right sign in 15 of the 15 of 0.2 eV or more. It missed 34 binding energies by 0.20 eV on average, or 0.05% (RPBE by 0.26 eV and PBEsol by 0.27 eV), and by 0.7 at most. In a change of those from one species or surface to another it missed by 0.29 eV, or 23% of the changes' mean size. That met our own marks. It had no case like this one, with such a species on this sort of substrate, so these values' errors may be larger. A transition metal's own line in a compound is less sure: r²SCAN missed 6 measured shifts of Ti, Cr, Fe and Co between gases by 0.45 eV on average, or 18% (HSE06 by 0.30 eV). The scale of Hf and Co is set in a metallic crystal, and carries over to other materials less well. On such scales r²SCAN's binding energies of gases were off from measurements by -0.1 to +0.1 eV for Sn, -1.2 to -0.3 eV for Ti, -1.1 to -0.3 eV for Cr, +0.3 to +0.4 eV for Fe and +0.2 to +0.9 eV for Co (at most 0.3%), and no other element was tested. A distance between such a line and another element's has that error too, and shifts between like compounds should be surer. On the molecules by which we chose the PAW files, r²SCAN's shifts differed on average from those of all-electron PySCF, whose whole core relaxes, by 0.04 eV for Hf (2%; 3 molecules; 0.25 eV in the final-state part alone), 0.04 eV for N (1%; 8 molecules; 0.02 eV in the final-state part alone), 0.05 eV for C (1%; 10 molecules; 0.03 eV in the final-state part alone), 0.18 eV for Si (7%; 6 molecules; 0.11 eV in the final-state part alone) and 0.04 eV for Co (5%; 2 molecules; 0.17 eV in the final-state part alone). In tests on Al, Cu or Ru, a line moved by 0.02 eV on average and 0.07 at most with the holes twice as far apart, at the same coverage (6 holes, in PBEsol); by 0.01 eV on average and 0.02 at most with a finer k-mesh (6 holes, in PBEsol); by 0.04 eV on average and 0.14 at most with a cutoff of 600 eV and exact projectors (6 holes, in r²SCAN). At the top of a tall species the holes' distance moved one by 0.11 eV. No thicker slab of a metal was tested. No shift of a surface species from a free molecule was checked against measurements, and such a one also has the error of the face's vacuum level. The lines are for this coverage, and include the field of the species in the other cells. In three PBEsol tests outside metals, a quarter of the coverage moved a line by 0.14 to 0.37 eV, or 14 to 27% of the species' change to the vacuum level. A line also depends on its structure: bonds 0.02 Å shorter moved one molecule's Hf 4f by 0.22 eV.", "doubts_on_the_structure": ["It counts as whole, but has 4 Hf–C bonds stretched by over 18%, and so has gone part of the way to a reaction."], "substrate": {"about": "Its own lines are of a hole in a supercell of 81 atoms of the bulk crystal, at the slab's calculated lattice. The scales' crystals have lattices of their own, so even a pure metal's line can differ a little from the one that sets its scale.", "binding_energy_eV": {"Co 2p3/2": {"r²SCAN": 778.54, "RPBE": 778.61, "PBEsol": 778.59}, "Si 2p3/2": {"r²SCAN": 99.39, "RPBE": 99.5, "PBEsol": 99.58}}, "clean_face's_work_function_eV": {"r²SCAN": 5.29, "RPBE": 5.06, "PBEsol": 5.2}, "work_function_with_the_species_in_r²SCAN_eV": 4.17}, "lines": [{"line": "Hf 4f7/2", "atom": "Hf1", "which_is": "Hf in HfCp(NMe2)3, bonded to 3 N and C, and to 3 Co and Si of the surface", "atoms_like_it_with_itself": 1, "bond_lengths_ang": {"N": [2.23, 2.26, 2.28], "C": [2.42], "surface Co": [3.2, 3.21, 3.22], "surface Si": [3.26]}, "height_over_the_clean_face's_outermost_heavy_atom_ang": 1.8, "binding_energy_eV": {"r²SCAN": 15.93, "RPBE": 15.81, "PBEsol": 15.73}, "shifts": [{"from": "free HfCp(NMe2)3's Hf bonded to 3 N and 5 C", "eV": {"r²SCAN": 0.77, "RPBE": 0.63, "PBEsol": 0.76}, "initial-state_part_in_r²SCAN_eV": 3.17, "final-state_part_in_r²SCAN_eV": -2.4}], "in_r²SCAN": {"bader_charge_without_and_with_the_hole_e": [2.09, 1.75], "species'_gain_of_bader_electrons_with_the_hole": 1.12, "correction_for_the_hole's_images_already_included_eV": 0.0}}, {"line": "N 1s", "atom": "N2", "which_is": "N in HfCp(NMe2)3, bonded to 2 C and Hf, and to Si of the surface", "atoms_like_it_with_itself": 3, "bond_lengths_ang": {"C": [1.48, 1.48], "Hf": [2.26], "surface Si": [1.87]}, "height_over_the_clean_face's_outermost_heavy_atom_ang": 1.9, "binding_energy_eV": {"r²SCAN": 398.93, "RPBE": 398.96, "PBEsol": 399.11}, "shifts": [{"from": "free HfCp(NMe2)3's N bonded to 2 C and Hf (the mean of 3 such atoms, at 402.88 eV in r²SCAN, which lie from 402.71 to 402.98)", "eV": {"r²SCAN": 1.35, "RPBE": 1.2, "PBEsol": 1.23}, "initial-state_part_in_r²SCAN_eV": 3.32, "final-state_part_in_r²SCAN_eV": -1.97}], "in_r²SCAN": {"bader_charge_without_and_with_the_hole_e": [-1.5, -1.33], "species'_gain_of_bader_electrons_with_the_hole": 0.54, "range_of_the_like_atoms'_initial-state_shifts_from_this_one_eV": [-0.04, 0.03], "correction_for_the_hole's_images_already_included_eV": -0.02}}, {"line": "C 1s", "atom": "C3", "which_is": "C in HfCp(NMe2)3, bonded to 3 H and N", "atoms_like_it_with_itself": 6, "bond_lengths_ang": {"H": [1.09, 1.09, 1.1], "N": [1.48]}, "height_over_the_clean_face's_outermost_heavy_atom_ang": 2.6, "binding_energy_eV": {"r²SCAN": 285.33, "RPBE": 285.32, "PBEsol": 285.29}, "shifts": [{"from": "free HfCp(NMe2)3's C bonded to 3 H and N", "eV": {"r²SCAN": -0.14, "RPBE": -0.29, "PBEsol": -0.24}, "initial-state_part_in_r²SCAN_eV": 1.82, "final-state_part_in_r²SCAN_eV": -1.96}], "in_r²SCAN": {"bader_charge_without_and_with_the_hole_e": [0.23, -0.84], "species'_gain_of_bader_electrons_with_the_hole": 0.53, "range_of_the_like_atoms'_initial-state_shifts_from_this_one_eV": [-0.2, 0.14], "correction_for_the_hole's_images_already_included_eV": -0.03}}, {"line": "C 1s", "atom": "C4", "which_is": "C in HfCp(NMe2)3, bonded to H, 2 C and Hf", "atoms_like_it_with_itself": 1, "bond_lengths_ang": {"H": [1.09], "C": [1.46, 1.46], "Hf": [2.42]}, "height_over_the_clean_face's_outermost_heavy_atom_ang": 4.2, "doubt": "With a hole in every cell the work function is under 2 eV, so the species probably draws too many electrons. In one such test, putting the holes twice as far apart cut those by 30%, and the line by 0.11 eV. The hole draws much of an electron from the slab, although it lies over 4 Å above the surface. That state may be weak in a spectrum, whose main line would then lie higher.", "binding_energy_eV": {"r²SCAN": 284.05, "RPBE": 284.08, "PBEsol": 284.19}, "shifts": [{"from": "free HfCp(NMe2)3's C bonded to H, 2 C and Hf", "eV": {"r²SCAN": -0.6, "RPBE": -0.71, "PBEsol": -0.61}, "initial-state_part_in_r²SCAN_eV": 0.81, "final-state_part_in_r²SCAN_eV": -1.41}], "in_r²SCAN": {"bader_charge_without_and_with_the_hole_e": [-0.37, -1.26], "species'_gain_of_bader_electrons_with_the_hole": 0.65, "correction_for_the_hole's_images_already_included_eV": -0.19}}, {"line": "C 1s", "atom": "C5", "which_is": "C in HfCp(NMe2)3, bonded to H and 2 C", "atoms_like_it_with_itself": 4, "bond_lengths_ang": {"H": [1.08], "C": [1.37, 1.43]}, "height_over_the_clean_face's_outermost_heavy_atom_ang": 5.7, "doubt": "With a hole in every cell the work function is under 2 eV, so the species probably draws too many electrons. In one such test, putting the holes twice as far apart cut those by 30%, and the line by 0.11 eV. The hole draws much of an electron from the slab, although it lies over 4 Å above the surface. That state may be weak in a spectrum, whose main line would then lie higher.", "binding_energy_eV": {"r²SCAN": 284.01, "RPBE": 284.01, "PBEsol": 284.09}, "shifts": [{"from": "free HfCp(NMe2)3's C bonded to H, 2 C and Hf", "eV": {"r²SCAN": -0.63, "RPBE": -0.77, "PBEsol": -0.69}, "initial-state_part_in_r²SCAN_eV": 0.56, "final-state_part_in_r²SCAN_eV": -1.19}], "in_r²SCAN": {"bader_charge_without_and_with_the_hole_e": [-0.04, -1.25], "species'_gain_of_bader_electrons_with_the_hole": 0.67, "range_of_the_like_atoms'_initial-state_shifts_from_this_one_eV": [-0.02, 0.17], "correction_for_the_hole's_images_already_included_eV": -0.24}}, {"line": "Si 2p3/2", "atom": "Si6", "which_is": "surface Si bonded to 4 Co, and to Hf of the species", "atoms_like_it_with_itself": 1, "bond_lengths_ang": {"Co": [2.26, 2.26, 2.26, 2.28], "species Hf": [3.26]}, "height_over_the_clean_face's_outermost_heavy_atom_ang": -1.5, "binding_energy_eV": {"r²SCAN": 99.36, "RPBE": 99.47, "PBEsol": 99.54}, "shifts": [{"from": "the substrate's own line", "eV": {"r²SCAN": -0.03, "RPBE": -0.03, "PBEsol": -0.04}, "initial-state_part_in_r²SCAN_eV": 0.02, "final-state_part_in_r²SCAN_eV": -0.05}], "in_r²SCAN": {"bader_charge_without_and_with_the_hole_e": [0.76, -0.33], "correction_for_the_hole's_images_already_included_eV": 0.0}}, {"line": "Co 2p3/2", "atom": "Co7", "which_is": "surface Co bonded to 7 Si, and to Hf of the species", "atoms_like_it_with_itself": 3, "bond_lengths_ang": {"Si": "2.26 to 2.33", "species Hf": [3.22]}, "height_over_the_clean_face's_outermost_heavy_atom_ang": -0.6, "binding_energy_eV": {"r²SCAN": 778.4, "RPBE": 778.46, "PBEsol": 778.45}, "shifts": [{"from": "the substrate's own line", "eV": {"r²SCAN": -0.14, "RPBE": -0.15, "PBEsol": -0.14}, "initial-state_part_in_r²SCAN_eV": -0.06, "final-state_part_in_r²SCAN_eV": -0.08}], "in_r²SCAN": {"bader_charge_without_and_with_the_hole_e": [-1.16, -0.87], "correction_for_the_hole's_images_already_included_eV": 0.0}}, {"line": "Si 2p3/2", "atom": "Si8", "which_is": "surface Si bonded to 3 Co and 2 Si, and to N of the species", "atoms_like_it_with_itself": 3, "bond_lengths_ang": {"Co": [2.26, 2.28, 2.28], "Si": [2.59, 2.6], "species N": [1.87]}, "height_over_the_clean_face's_outermost_heavy_atom_ang": 0.1, "binding_energy_eV": {"r²SCAN": 99.39, "RPBE": 99.47, "PBEsol": 99.55}, "shifts": [{"from": "the substrate's own line", "eV": {"r²SCAN": 0.0, "RPBE": -0.02, "PBEsol": -0.03}, "initial-state_part_in_r²SCAN_eV": -0.08, "final-state_part_in_r²SCAN_eV": 0.08}], "in_r²SCAN": {"bader_charge_without_and_with_the_hole_e": [0.91, 0.04], "correction_for_the_hole's_images_already_included_eV": 0.0}}], "agreement_of_the_functionals": {"shifts_whose_sign_they_agree_on": 6, "shifts_whose_sign_they_disagree_on": 0, "other_shifts_within_0.1_eV_of_zero_in_one_or_more": 2, "their_mean_span": "0.09 eV, or 20% of the shifts' mean size"}, "clean_face's_top_atoms'_binding_energies_in_r²SCAN_eV": ["Si bonded to 3 Co and 3 Si, 0.0 Å deep: 98.54", "Co bonded to 7 Si, 0.7 Å deep: 778.24", "Si bonded to 4 Co and 3 Si, 1.4 Å deep: 99.23", "Si bonded to 4 Co, 2.9 Å deep: 99.33"], "structure": {"about": "In Å, with z along the outward normal. The atoms with lines are numbered, and the rest of the species and the slab's nearest atoms follow.", "cell_ang": [[11.259, 0.0, 0.0], [-5.629, 9.75, 0.0], [0.0, 0.0, 25.0]], "atoms": ["Hf1 0.00 0.00 0.00", "N2 1.95 1.14 0.13", "C3 -1.60 2.36 0.83", "C4 0.15 -0.15 2.41", "C5 -1.48 0.52 3.90", "Si6 0.01 -0.01 -3.26", "Co7 1.83 -1.07 -2.42", "Si8 0.01 -2.25 -1.73", "C -1.17 -0.44 2.96", "C 0.64 0.97 3.21", "C -0.35 1.38 4.06", "H -1.82 -1.24 2.67", "H 0.85 -0.98 2.27", "H 1.64 1.36 3.19", "H -0.29 2.21 4.76", "H -2.42 0.60 4.43", "C 1.17 -3.00 0.73", "N 0.02 -2.27 0.15", "C -1.20 -2.83 0.76", "H 1.26 -2.79 1.79", "H 1.02 -4.07 0.59", "H 2.10 -2.72 0.22", "H -2.07 -2.22 0.53", "H -1.38 -3.84 0.37", "H -1.06 -2.89 1.84", "C 2.04 2.51 0.67", "C 2.97 0.30 0.79", "H 1.52 3.21 0.01", "H 1.61 2.57 1.66", "H 3.09 2.81 0.70", "H 3.97 0.63 0.50", "H 2.86 0.36 1.88", "H 2.87 -0.74 0.48", "N -1.93 1.10 0.13", "C -3.20 0.58 0.69", "H -2.31 3.15 0.56", "H -1.61 2.19 1.91", "H -0.61 2.71 0.52", "H -3.49 -0.34 0.18", "H -3.99 1.32 0.54", "H -3.07 0.39 1.76", "Si -1.92 1.13 -1.74", "Si 1.96 1.10 -1.74", "Co -1.81 -1.06 -2.42", "Co 0.01 -4.35 -2.55", "Co 0.02 2.10 -2.43", "Co 0.01 -0.01 -5.54", "Si 1.89 -3.23 -3.23", "Si 3.77 -2.17 -1.84", "Si 3.74 -0.03 -3.23", "Si 1.89 -1.09 -4.75", "Si -1.86 -3.23 -3.23", "Si -1.86 -1.09 -4.75", "Si 0.01 2.16 -4.76", "Si -5.62 -5.42 -1.85", "Si -3.74 -2.18 -1.84", "Si -1.85 -5.43 -1.92", "Si 0.01 -8.66 -1.92", "Si 1.88 -5.43 -1.91", "Co 1.88 -7.58 -2.56", "Si -3.76 -6.52 -3.23", "Co -3.74 -4.34 -2.47", "Co -1.85 -7.59 -2.56", "Si 1.92 -9.78 -3.22", "Co 0.01 -10.84 -2.46"]}, "run_times": ["the ground state of a slab in VASP, in PBEsol and then RPBE and then r²SCAN (119 atoms): 3,358 s on 16 vCPUs (AMD EPYC).", "a core hole of a slab in VASP, in PBEsol and then RPBE and then r²SCAN, 8 runs (119 atoms): 2,347 to 6,174 s each on 16 vCPUs (AMD EPYC, Intel Xeon)."]}